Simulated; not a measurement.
{"formula": "Sc3BiSb2", "space_group": "Immm", "property": "electric field gradients and quadrupole couplings", "method": {"name": "r²SCAN+rVV10", "program": "dft", "known_error": "In our tests on 74 crystals, 83 quadrupole couplings of various elements lay typically 10% from the measured ones, and within 25% four times in five, though small ones can be far off."}, "notes": ["The gradients are for atoms at rest. Vzz is the tensor's principal value of largest size. A coupling is the size of eQVzz/h, for the isotope's tabulated quadrupole moment Q (Stone, IAEA, INDC(NDS)-0833, 2021, and for Bi arXiv:2503.19488). A site's number counts its element's sites in the structure's order. The gradients are calculated with harder PAW data than usual, which can change the gradients at elements other than Bi by about a tenth.", "Spin–orbit coupling is left out, which can move the gradients at and beside Bi and Sb. In our tests it moved some heavy elements' by next to nothing, and Bi's in Bi₂Se₃ by over half."], "caution": "Some of these results are doubtful; see the notes after them.", "structure": {"cell": {"a": 4.17, "b": 5.902, "c": 12.525}, "sites": [["Sc", "2a", 0, 0, 0], ["Sc", "4i", 0, 0, 0.3293], ["Bi", "2d", 0.5, 0, 0.5], ["Sb", "4j", 0.5, 0, 0.1654]], "relaxed_in": "r²SCAN+rVV10", "starting_structure": "a calculated one from the Alexandria database"}, "values": {"sites": {"Sc1": {"Vzz_1e21_V_per_m2": 0.14, "asymmetry": 0.32, "isotope": "45Sc", "quadrupole_coupling_size_MHz": 0.759, "highest_NQR_line_MHz": 0.161}, "Sc2": {"Vzz_1e21_V_per_m2": -0.04, "asymmetry": 0.47, "isotope": "45Sc", "quadrupole_coupling_size_MHz": 0.236, "highest_NQR_line_MHz": 0.049}, "Bi": {"Vzz_1e21_V_per_m2": -3.21, "asymmetry": 0.2, "Vzz_axis": "along b (towards a neighbouring Sc)", "isotope": "209Bi", "quadrupole_coupling_size_MHz": 32.8, "highest_NQR_line_MHz": 5.45}, "Sb": {"Vzz_1e21_V_per_m2": 0.74, "asymmetry": 0.06, "isotope": "121Sb", "quadrupole_coupling_size_MHz": 9.7, "highest_NQR_line_MHz": 2.91}}}, "ground_state": {"method": "r²SCAN+rVV10", "program": "dft", "energy_above_hull_meV_per_atom": 6, "magnetic_order": "none"}, "notes_on_the_results": {"notes": ["By Löwdin's projections, Bi's p orbital along the axis of Vzz holds 1.34 electrons, and the two across it 1.34 each on average. These counts move charge from anions to cations, so they compare only between sites with like neighbours, and to about 0.03 electron. In our tests an imbalance of under 0.2 electron followed the gradient poorly.", "At Sc1, Sc2 and Sb, a coarser mesh of k-points may change the gradient by up to a quarter, or by 0.04 × 10²¹ V/m² where it is small."]}, "run_times": {"this_property": ["r²SCAN+rVV10 single point with electric field gradients, 2 runs (6 atoms, 800 eV cutoff): 25 s (1,125 k-points) and 39 s (2,560 k-points) on 16 vCPUs (AMD EPYC).", "r²SCAN+rVV10 single point (6 atoms, 560 k-points): 25 s on 4 vCPUs (AMD EPYC).", "Together these used 19 vCPU-minutes."]}}